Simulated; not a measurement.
{"formula": "NdRuSi3", "space_group": "I4mm", "property": "Bader charges", "method": {"name": "r²SCAN, with Bader's analysis of the density", "program": "our DFT code", "known_error": "In our tests on ten compounds of lanthanides with 4f in the core, our DFT code's charge on the lanthanide was 0.03 to 0.08 e higher than VASP's, and no other element's differed by more."}, "notes": ["Sites are numbered by element in the order of the structure's list, and are given only where an element's atoms differ by 0.05 e or more.", "A Bader charge is not an oxidation state: in a salt it's usually smaller, and in an alloy it also counts how the atoms share the space.", "Our own script averages the atoms' charges, and gives any maximum of the density on a bond between two like atoms of a non-metal or metalloid to those atoms.", "Electrons between the atoms, as in an electride, count as an atom's unless the density has a maximum there.", "The remaining notes are on the crystal's structure and ground state.", "Nd is calculated as trivalent, with its 4f electrons held in the core, so their moment and levels are left out. Its PAW file is pslibrary's, regenerated with an added f projector that was set by agreement with VASP."], "values": {"mean_charges_e": {"Nd": 1.57, "Ru": -1.52, "Si": -0.02}, "charges_of_unlike_sites_e": {"Si1": -0.43, "Si2": 0.19}, "mean_basin_volumes_Å3": {"Nd": 18.6, "Ru": 21.1, "Si": 16.1}}, "structure": {"cell": {"a": 4.214, "c": 9.935}, "sites": [["Nd", "2a", 0, 0, 0], ["Ru", "2a", 0, 0, 0.3427], ["Si", "2a", 0, 0, 0.5784], ["Si", "4b", 0, 0.5, 0.2376]], "relaxed_in": "r²SCAN", "starting_structure": "a calculated one from the Materials Project"}, "ground_state": {"method": "r²SCAN", "program": "our DFT code", "energy_above_hull_meV_per_atom": 14, "magnetic_order_without_4f_moments": "none"}, "run_times": {"this_property": ["Our DFT code, r²SCAN single point with Bader charges (5 atoms, 972 k-points): 18 s on 4 vCPUs (AMD EPYC)."]}}